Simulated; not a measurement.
{"step": "HfF4* → HfF3* + F*", "face": "HfN(100)", "about": "Part of a network of reactions for the thermal atomic layer deposition of HfN on itself. The slab was cut from the crystal at rev-vdW-DF2's lattice (a = 4.529 Å), and is 6.9 Å thick, with its lowest 50% of atoms held and Hf and N outermost. In rev-vdW-DF2 it had the lowest surface energy of 6 endings with the film's own formula, of 6 low-index faces that aren't polar, each in its smallest cell. In rev-vdW-DF2's tests of this slab with Cl, CO and an adatom, a finer k-mesh than the energies' moved an energy of adsorption by up to 0.02 eV (1.1%), a wider cell (where the site was the same) by 0.01 eV (0.6%), and more held layers by 0.07 eV (3.0%), where the percentages are of those energies' mean size. Its low work function can bring the program's warning of density in the vacuum, but 7.5 Å more vacuum moved the energies of NH₃, NH₂ and Br by at most 0.001 eV (0.1% of their binding). Vibrations are taken on a rigid slab, so by the reduced mass the stretch of a bond to one of its N, other than H's, can be a quarter or more too low.", "method": "Plane-wave PAW DFT in our DFT code. rev-vdW-DF2 made the structures and vibrations, from starts that learned potentials proposed, and r²SCAN+rVV10, optB88-vdW and RPBE are single points on those structures. optB88-vdW is close kin to rev-vdW-DF2, so their agreement shows little, and RPBE has no dispersion, so it binds large fragments too weakly. A star marks what is adsorbed. Each fragment is alone in its cell on a clean face, where a film that grows is crowded and rough. Energies are electronic, with no zero-point energy unless they say so. The slab is Hf40N40, with its lowest 40 atoms held, in a cell of 1.03 nm² by 25 Å, with a dipole correction. Its k-mesh is 2×2 shifted for structures and 3×3 for energies, which are extrapolated from a Gaussian smearing of 0.2 eV. Each energy had a search for lower electronic states. rev-vdW-DF2's also tested for a magnet, and the other methods have spin only where it found one. Wavenumbers are with the slab held still, so by the reduced mass the stretch of a bond to one of its atoms is too low, by up to about half where that atom is much the lighter. Reactants and products are each at their lowest found, and apart, from runs that aren't among those timed here. For a metal complex that any cycle doses, a whole silane, H2, O2, O3 and N2O, that is only among the forms in which it lands from the gas. Free molecules and solids were relaxed in rev-vdW-DF2 too, in cells and meshes of their own, and each method has one cutoff for them and the slab. Atoms count as bonded within 1.22 times the sum of their covalent radii plus 0.1 Å, and hollows of different stacking aren't told apart.", "search": "The learned potential PET-MAD began 18 scans and 40 guesses with the bonds half made, and refined the lowest, which it also tried at 24 other places. Another learned potential climbed from 32 copies of the lowest tops. DFT tried 1 of the lowest paths, and a lower one may exist. Moves between sites and conformers are taken to be faster than the step. One calculator jumped between all these structures, which is the likely cause of any warning on its trajectory's energy.", "known_errors": ["Against 15 barriers of small molecules on Ru, Rh, Ir and NiAl, derived from measurements (three are those of functionals that match molecular beams, one of them RPBE), the mean absolute error was 0.41 eV (46% of the mean size) in rev-vdW-DF2, 0.50 (55%) in r²SCAN+rVV10, 0.35 (39%) in optB88-vdW and 0.16 (18%) in RPBE. On average rev-vdW-DF2 put the 7 from the gas 0.56 eV (77%) too low, the 5 splittings on the surface 0.29 eV (31%) too low and the 3 recombinations 0.28 eV (22%) too high. In rev-vdW-DF2, 29 differences between them of over 0.2 eV (0.87 on average) were 58% off, and 86% had the right sign. So rev-vdW-DF2 missed our pass mark (0.2 eV and 25%, with differences under 50% off and 85% right in sign). RPBE met it. Trends between faces are barely tested. No measured case had a halogen, a precursor or a large ligand, or was on Mo or a silicide.", "In all 26 whole reactions that were checked against tabulated enthalpies (of metal halides, carbonyls and RuO₄), all four methods put the way from the gaseous precursor to the film too far uphill, by a mean 1.6 to 1.9 eV a molecule (47% to 57% of the mean size). Their spread doesn't show this error, and how it's shared among the steps is unknown.", "A random 162 steps were searched again on PET-MAD alone, about three times as hard and from another seed. In rev-vdW-DF2 its top was over 0.1 eV lower (about 14% of a typical barrier) in 24, and that much higher in 11. Only 10 of the lower ones were converged saddles that lead to the products, and those were at most 0.5 eV lower.", "As a test of the program alone, VASP made r²SCAN+rVV10 single points on the same structures for 1099 steps of smaller fragments without spin. Its barriers differed from our DFT code's by a mean 0.004 eV (0.6% of their mean size), and by at most 0.03."], "outcome": "The top is a saddle that was converged on DFT's forces, with a negative curvature along its mode. DFT relaxations from its two sides gave the structures before and after it. Those could stop at 0.05 eV/Å, so either may be a shelf and no true minimum.", "top_above_the_reactants_eV": {"rev-vdW-DF2": 1.23, "r²SCAN+rVV10": 1.29, "optB88-vdW": 1.2, "RPBE": 1.19, "range": "0.10 eV, 8% of their mean size (0.09 eV without RPBE)"}, "top_above_the_free_molecule_eV": {"rev-vdW-DF2": -2.0, "r²SCAN+rVV10": -2.7, "optB88-vdW": -2.27, "RPBE": -0.88, "range": "1.82 eV, 93% of their mean size (0.70 eV without RPBE)", "signs": "agree"}, "reaction_energy_eV": {"rev-vdW-DF2": 0.37, "r²SCAN+rVV10": 0.34, "optB88-vdW": 0.33, "RPBE": 0.2, "range": "0.17 eV, 55% of their mean size (0.04 eV without RPBE)", "signs": "agree"}, "rates": {"about": "By transition-state theory, at kT/h over the highest in free energy of the top and the two sides, with no tunnelling, diffusion or count of equivalent paths. Where two fragments meet, a constant is per site, and is to be multiplied by both coverages. The adsorbate's atoms vibrate harmonically on a rigid slab, with imaginary modes and those under 50 cm⁻¹ raised to that, which understates the entropy of what is loosely bound.", "°C": [200, 300, 400], "forward": {"rev-vdW-DF2_zero_point_change_to_the_top_eV": -0.02, "rev-vdW-DF2_prefactor_over_the_top_at_300_°C_per_s": "8.3e+12", "log10_rate_constant_per_s": {"rev-vdW-DF2": [0.0, 2.3, 3.9], "r²SCAN+rVV10": [-0.6, 1.8, 3.5], "optB88-vdW": [0.3, 2.5, 4.1], "RPBE": [0.4, 2.6, 4.2], "range": [1.0, 0.8, 0.7], "range_without_RPBE": [0.9, 0.7, 0.6]}}, "backward": {"rev-vdW-DF2_zero_point_change_to_the_top_eV": -0.01, "rev-vdW-DF2_prefactor_over_the_top_at_300_°C_per_s": "2.6e+12", "log10_rate_constant_per_s": {"rev-vdW-DF2": [3.4, 5.0, 6.1], "r²SCAN+rVV10": [2.5, 4.2, 5.4], "optB88-vdW": [3.3, 4.9, 6.0], "RPBE": [1.9, 3.8, 5.1], "range": [1.5, 1.2, 1.0], "range_without_RPBE": [0.9, 0.8, 0.7]}}, "from_the_gas": {"about": "Of an ideal gas that is trapped at every collision, and then either leaves or takes this step, on 15 sites a nm².", "collisions_per_site_and_s_at_10_Pa": [5100.0, 4600.0, 4200.0], "log10_chance_per_collision": {"rev-vdW-DF2": [0.0, 0.0, 0.0], "r²SCAN+rVV10": [0.0, 0.0, 0.0], "optB88-vdW": [0.0, 0.0, 0.0], "RPBE": [0.0, 0.0, 0.0], "range": [0.0, 0.0, 0.0], "range_without_RPBE": [0.0, 0.0, 0.0]}}}, "in_rev-vdW-DF2": {"apart": {"HfF4*": "Hf to 4 Hf and 1 N; F to 1 Hf (×3)", "HfF3*": "Hf to 4 Hf and 1 N; F to 1 Hf (×2)", "F*": "F to 1 Hf"}, "along_the_path": {"before": {"eV_against_the_top_on_the_structures_mesh": -1.21, "parting_Hf1–F3_Å": 2.16, "bonded": "Hf to 4 Hf and 1 N; F to 1 Hf (×3)"}, "top": {"eV_against_the_top_on_the_structures_mesh": 0.0, "parting_Hf1–F3_Å": 3.81, "bonded": "Hf to 4 Hf and 1 N; F to 1 Hf (×2); F to 2 Hf"}, "after": {"eV_against_the_top_on_the_structures_mesh": -0.68, "parting_Hf1–F3_Å": 5.18, "bonded": "Hf to 4 Hf and 1 N; F to 1 Hf (×3)"}}, "at_the_top": {"bonds_to_the_slab_Å": {"Hf1–N(s)": [2.24], "Hf1–Hf(s)": [3.03, 3.29, 3.3, 3.53], "F2–Hf(s)": [2.18], "F3–Hf(s)": [2.12, 2.51], "F5–Hf(s)": [2.18]}, "own_bonds_Å": {"Hf1–F2": 2.06, "Hf1–F4": 1.92, "Hf1–F5": 2.06}, "bader_charge_e": -1.3, "bader_charges_e": {"Hf1": 1.74, "F2": -0.78, "F3": -0.78, "F4": -0.72, "F5": -0.77}, "work_function_eV": {"clean": 2.87, "with_it": 4.4}, "d_band_centre_of_the_bonded_atoms_when_clean_eV": 1.44, "largest_move_of_a_slab_atom_Å": 0.23, "wavenumbers_cm-1": "98i 50 78 98 99 124 138 148 229 323 343 379 417 428 600", "structure_Å": "Hf1 0.00 0.00 2.26; F2 1.21 1.66 2.12; F3 2.82 -2.50 1.73; F4 -0.61 0.29 4.06; F5 -0.58 -1.97 2.10; Hf(s) 2.44 -1.27 0.05; Hf(s) -0.71 -2.23 -0.06; Hf(s) 1.37 1.90 -0.04; Hf(s) -1.76 0.89 -0.04; N(s) 0.38 -0.19 0.06; Hf(s) 3.36 -4.18 -0.06"}}, "run_times": ["a search for a fragment's poses with the learned potential PET-MAD (85 atoms): 910 s on 16 vCPUs (Intel Xeon).", "a search for a step's saddles with the learned potential PET-MAD (85 atoms): 1,014 s on 16 vCPUs (Intel Xeon).", "rev-vdW-DF2 search for a saddle and its ends in our DFT code, with the learned potential PET-MAD choosing the steps (85 atoms): 1,725 s on 16 vCPUs (Intel Xeon).", "rev-vdW-DF2 relaxation of a slab in our DFT code (80 atoms): 41 s on 16 vCPUs (AMD EPYC).", "rev-vdW-DF2 single point on a slab in our DFT code, with a search for lower electronic states, 3 runs (80 to 85 atoms): 50 to 770 s each on 16 vCPUs (AMD EPYC, Intel Xeon).", "r²SCAN+rVV10 single point on a slab in our DFT code, with a search for lower electronic states, 2 runs (80 to 85 atoms): 185 to 280 s each on 16 vCPUs (AMD EPYC).", "optB88-vdW single point on a slab in our DFT code, with a search for lower electronic states, 2 runs (80 to 85 atoms): 68 to 87 s each on 16 vCPUs (AMD EPYC).", "RPBE single point on a slab in our DFT code, with a search for lower electronic states, 2 runs (80 to 85 atoms): 60 to 82 s each on 16 vCPUs (AMD EPYC).", "searches for saddles and their ends with a learned potential, and not DFT (85 atoms): 14 s on one shared H100.", "rev-vdW-DF2 force constants of an adsorbate by finite differences in our DFT code (85 atoms): 904 s on 16 vCPUs (Intel Xeon)."]}